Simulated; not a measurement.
{"formula": "K3Y2InS6", "space_group": "C2/m", "property": "relaxed structure and formation energy", "method": {"name": "r²SCAN+rVV10", "program": "dft"}, "notes": ["A learned potential took the relaxation's first steps, and DFT finished it. No distortion of lower symmetry was looked for, except any that an order of spins or orbitals brings, so the crystal may be unstable against one.", "The hull is built from a list of measured and predicted phases of these elements, in the same method. Most of those were relaxed by a learned potential and then loosely by DFT, which in a few left the potential's cell as it was.", "In our tests the cohesive energies of 22 transition metals missed by 0.4 eV per atom on average, and a compound carries its elements' errors in proportion.", "A label such as K1 counts that element's sites, in the structure's order.", "The formation energy is relative to bcc K, hcp Y (ferromagnetic in r²SCAN+rVV10, unlike the real metal; the moments lower that metal by about 40 meV per Y atom), fcc In and orthorhombic S₈.", "Our list of phases has no other structure of this formula, so none was compared.", "The gap in r²SCAN+rVV10 is typically 20 to 30% too narrow, by our tests."], "values": {"formation_energy_eV_per_atom": -1.831, "energy_above_hull_meV_per_atom": 27, "cohesive_energy_eV_per_atom": 4.54, "band_gap_eV": 2.4, "gap_is_direct": false, "least_direct_gap_eV": 2.62, "density_g_per_cm3": 3.34, "volume_Å3_per_atom": 24.95, "magnetic_order": "none", "dimensions_of_bonding": 3, "is_polar": false, "nearest_neighbours_Å": {"In–S": 2.69, "Y–S": 2.75, "K–S": 3.14}, "neighbours": {"K1": "6 S (4 at 3.14 and 2 at 3.19 Å) [KS₆ octahedron, angles 77 to 103°]", "K2": "6 S (4 at 3.14 and 2 at 3.19 Å) [KS₆ octahedron, angles 76 to 102°]", "Y": "6 S at 2.75 Å [YS₆ octahedron, angles 85 to 94°]", "In": "6 S at 2.69 Å [InS₆ octahedron]", "S1": "1 In at 2.69 Å, 2 Y at 2.75 Å and 3 K (2 at 3.14 and 1 at 3.19 Å)", "S2": "1 In at 2.69 Å, 2 Y at 2.75 Å and 3 K (2 at 3.14 and 1 at 3.19 Å)"}, "shortest_distances_of_other_pairs_Å": {"K–K": 3.97, "Y–Y": 3.98, "Y–In": 3.98}, "lowest_mixture_of_other_formulas": [{"formula": "KYS2", "space_group": "R-3m", "share_of_atoms": 0.667, "formation_energy_eV_per_atom": -2.206, "structure_is_from": "the Materials Project"}, {"formula": "KInS2", "space_group": "C2/c", "share_of_atoms": 0.333, "formation_energy_eV_per_atom": -1.162, "structure_is_from": "the Materials Project"}], "energy_above_that_mixture_meV_per_atom": 27}, "structure": {"cell": {"a": 6.89, "b": 11.935, "c": 7.635, "beta": 107.52}, "sites": [["K", "2a", 0, 0, 0], ["K", "4g", 0, 0.3324, 0], ["Y", "4h", 0, 0.1665, 0.5], ["In", "2d", 0, 0.5, 0.5], ["S", "4i", 0.2422, 0, 0.703], ["S", "8j", 0.2304, 0.3372, 0.7027]], "relaxed_in": "r²SCAN+rVV10", "before_relaxation": {"source": "a calculated one from the Alexandria database", "space_group": "C2/m", "cell": {"a": 6.956, "b": 12.049, "c": 7.745, "beta": 107.43}, "sites": [["K", "2a", 0, 0, 0], ["K", "4g", 0, 0.3329, 0], ["Y", "4h", 0, 0.1666, 0.5], ["In", "2d", 0, 0.5, 0.5], ["S", "4i", 0.2401, 0, 0.701], ["S", "8j", 0.2305, 0.3365, 0.701]]}}, "notes_on_the_results": {"notes": ["Through its 6 S, Y shares edges with 3 Y and 3 In. Through its 6 S, In shares edges with 6 Y. That count leaves out K.", "No moments survive from a start with parallel spins.", "The band gap is indirect, from Γ to a point near k = (0.34, 1, −0.35). The least direct gap lies at Γ. Here k is in the reciprocal axes of the conventional cell."], "on_the_method": {"known_error": "On compounds with a large volume per atom in our tests, it missed measured formation enthalpies by 0.06 eV per atom and volumes by 1.7% on average. Its competing phases and elements may have used any of our builds. Put on one zero, their energies agreed within 0.13 meV per atom in nine of ten, but about one magnetic run in fifty ended in another state."}}, "run_times": {"relaxation_and_ground_state": ["The learned potential PET-MAD, first guess at the structure, which DFT may not use (12 atoms): 7 s on 4 vCPUs (AMD EPYC).", "r²SCAN+rVV10 single point (12 atoms, 40 k-points, spin-polarised): 14 s on 4 vCPUs (Intel Xeon).", "r²SCAN+rVV10 single point (12 atoms, 180 k-points): 4 s on 16 vCPUs (AMD EPYC).", "r²SCAN+rVV10 relaxation (12 atoms, 40 k-points, 5 steps): 6 s on 16 vCPUs (Intel Xeon).", "r²SCAN+rVV10 single point with band energies (12 atoms, 40 k-points, bands at 77 k-points): 9 s on 16 vCPUs (Intel Xeon).", "r²SCAN+rVV10 single point with band energies (12 atoms, 40 k-points, bands at 15 k-points): 16 s on 4 vCPUs (Intel Xeon).", "Together these used 7.5 vCPU-minutes."]}}